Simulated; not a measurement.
{"formula": "Pb2PdO6", "space_group": "Pnnm", "property": "relaxed structure and formation energy", "method": {"name": "r²SCAN", "program": "dft", "known_error": "On oxides and halides in our tests, it missed measured formation enthalpies by 0.07 eV per atom and volumes by 1% on average. Its competing phases and elements may have used any of our builds. Put on one zero, their energies agreed within 0.13 meV per atom in nine of ten, but about one magnetic run in fifty ended in another state."}, "notes": ["A learned potential took the relaxation's first steps, and DFT finished it. No distortion of lower symmetry was looked for, except any that an order of spins or orbitals brings, so the crystal may be unstable against one.", "The values with spin–orbit coupling rest on a further run, with no atom moved. All the others leave it out. In our tests on four compounds of Pb, formation energies lay 0.12 eV per atom below measured enthalpies on average without the coupling, and 0.03 below with it.", "The hull is built from a list of measured and predicted phases of these elements, in the same method. Most of those were relaxed by a learned potential and then loosely by DFT, which in a few left the potential's cell as it was.", "In our tests the cohesive energies of 22 transition metals missed by 0.4 eV per atom on average, and a compound carries its elements' errors in proportion.", "Without spin–orbit coupling, which lowers free atoms of Tl, Pb, Bi and Po, the cohesive energy is too high.", "A label such as O1 counts that element's sites, in the structure's order.", "The formation energy is relative to fcc Pb, fcc Pd (ferromagnetic in r²SCAN, unlike the real metal; the moments lower that metal by about 10 meV per Pd atom) and O₂ molecules."], "caution": "Some of these results are doubtful; see the notes after them.", "structure": {"cell": {"a": 4.982, "b": 5.563, "c": 8.893}, "sites": [["Pb", "4e", 0, 0, 0.1908], ["Pd", "2c", 0, 0.5, 0], ["O", "4g", 0.1978, 0.1921, 0], ["O", "8h", 0.2187, 0.6597, 0.1575]], "relaxed_in": "r²SCAN", "before_relaxation": {"source": "a calculated one from the Alexandria database", "space_group": "Pnnm", "cell": {"a": 5.049, "b": 5.647, "c": 9.067}, "sites": [["Pb", "4e", 0, 0, 0.1904], ["Pd", "2c", 0, 0.5, 0], ["O", "4g", 0.1979, 0.1928, 0], ["O", "8h", 0.2209, 0.6609, 0.1562]]}}, "values": {"formation_energy_eV_per_atom": -0.793, "energy_above_hull_meV_per_atom": 4, "cohesive_energy_eV_per_atom": 3.77, "band_gap_eV": 0.68, "gap_is_direct": false, "least_direct_gap_eV": 0.86, "density_g_per_cm3": 8.31, "volume_Å3_per_atom": 13.69, "magnetic_order": "none", "formation_energy_with_spin_orbit_eV_per_atom": -0.738, "band_gap_with_spin_orbit_eV": 0.7, "least_direct_gap_with_spin_orbit_eV": 0.88, "dimensions_of_bonding": 3, "is_polar": false, "nearest_neighbours_Å": {"Pd–O": 1.98, "Pb–O": 2.14}, "neighbours": {"Pb": "6 O (2 at 2.14, 2 at 2.20 and 2 at 2.23 Å) [PbO₆ octahedron, angles 73 to 102°]", "Pd": "6 O at 1.98 Å [PdO₆ octahedron, angles 83 to 97°]", "O1": "1 Pd at 1.98 Å and 2 Pb at 2.23 Å", "O2": "1 Pd at 1.98 Å and 2 Pb at 2.14 and 2.20 Å"}, "shortest_distances_of_other_pairs_Å": {"Pb–Pd": 3.26, "Pb–Pb": 3.39}, "lowest_mixture_of_other_formulas": [{"formula": "PbO2", "space_group": "P4_2/mnm", "share_of_atoms": 0.611, "formation_energy_eV_per_atom": -0.964, "structure_is_from": "the Materials Project"}, {"formula": "PbPd6O8", "space_group": "Fm-3m", "share_of_atoms": 0.278, "formation_energy_eV_per_atom": -0.736, "structure_is_by_analogy": true}, {"formula": "O2", "space_group": "C2/m", "share_of_atoms": 0.111, "formation_energy_eV_per_atom": -0.028, "structure_is_from": "the Materials Project"}], "energy_above_that_mixture_meV_per_atom": 4}, "notes_on_the_results": {"notes": ["With a gap as narrow as this crystal's, r²SCAN can put the wrong valley lowest, as it does in Ge.", "Through its 6 O, Pb shares edges with 1 Pb and 2 Pd, and corners with 4 Pb (Pb–O–Pb 127°) and 2 Pd. Through its 6 O, Pd shares edges with 4 Pb, and corners with 4 Pb.", "Learned potentials relaxed some other structures of this formula and put them higher, and DFT didn't calculate them. The nearest is in space group P4_2/ncm, and is estimated to lie about 620 meV per atom higher.", "The relaxed crystal is itself among the listed phases, one from Alexandria.", "No moments survive from a start with parallel spins.", "The band gap is indirect, from the zone-boundary point k = (0, 0.5, 0.5) to Γ. The least direct gap lies at Γ. Here k is in the reciprocal axes of the conventional cell.", "In our tests on compounds of Rh, Ir, Pd, Pt or Au with oxygen or a halogen, so narrow a gap in r²SCAN was typically 45 to 65% narrower than HSE06's, which may itself be too wide."]}, "run_times": {"relaxation_and_ground_state": ["The learned potential PET-MAD, first guess at the structure, which DFT may not use (18 atoms): 13 s on 4 vCPUs (AMD EPYC).", "r²SCAN single point, 4 runs (18 atoms): from 15 s (48 k-points) to 39 s (192 k-points) on 4 vCPUs (Intel Xeon), summing to 1.7 min.", "r²SCAN relaxation (18 atoms, 72 k-points, 5 steps): 10 s on 16 vCPUs (Intel Xeon).", "r²SCAN single point with band energies (18 atoms, 100 k-points, bands at 121 k-points): 22 s on 16 vCPUs (Intel Xeon).", "r²SCAN single point with band energies, 2 runs (18 atoms, 100 k-points): 22 s (bands at 8 k-points) and 23 s (bands at 16 k-points) on 4 vCPUs (Intel Xeon).", "r²SCAN+SOC single point with band energies (18 atoms, 48 k-points, bands at 14 k-points): 17 s on 16 vCPUs (Intel Xeon).", "Together these used 24 vCPU-minutes."]}}